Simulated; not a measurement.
{"formula": "Hg", "space_group": "Im-3m", "property": "relaxed structure and formation energy", "method": {"name": "r²SCAN", "program": "our DFT code", "known_error": "On elements in our tests, it missed measured volumes by 1.5% on average. Its competing phases and elements may have used one too. Put on one zero, their energies agreed within 0.13 meV per atom in nine of ten, but about one magnetic run in fifty ended in another state."}, "notes": ["The values with spin–orbit coupling rest on a further run, with no atom moved. All the others leave it out. In our tests on six compounds, our DFT code and VASP differed by 0.01 eV per atom on average in the coupling's effect on the formation energy.", "The hull is built from a list of measured and predicted phases of these elements, in the same method. Most of those were relaxed by a learned potential and then loosely by DFT, which in a few left the potential's cell as it was.", "The states at the Fermi level are averaged over about 0.1 eV.", "The relaxed crystal is itself among the listed phases, one from the Materials Project."], "caution": "Some of these results are doubtful; see the notes after them.", "structure": {"cell": {"a": 3.78}, "sites": [["Hg", "2a", 0, 0, 0]], "relaxed_in": "r²SCAN", "before_relaxation": {"source": "a calculated one from the Materials Project", "space_group": "P-1", "cell": {"a": 3.321, "b": 3.41, "c": 8.295, "alpha": 95.86, "beta": 96.63, "gamma": 115.57}, "sites": [["Hg", "1a", 0, 0, 0], ["Hg", "2i", 0.4139, 0.2586, 0.6647]]}}, "values": {"formation_energy_eV_per_atom": -0.007, "energy_above_hull_meV_per_atom": 0, "cohesive_energy_eV_per_atom": 0.47, "band_gap_eV": 0.0, "states_at_fermi_level_per_eV_per_atom": 0.19, "unenhanced_sommerfeld_coefficient_mJ_per_K2_per_mol_of_atoms": 0.45, "density_g_per_cm3": 12.33, "volume_Å3_per_atom": 27.01, "magnetic_order": "none", "formation_energy_with_spin_orbit_eV_per_atom": 0.027, "band_gap_with_spin_orbit_eV": 0.0, "states_at_fermi_level_with_spin_orbit_per_eV_per_atom": 0.2, "dimensions_of_bonding": 3, "is_polar": false, "nearest_neighbours_Å": {"Hg–Hg": 3.27}, "neighbours": {"Hg": "8 Hg at 3.27 Å [cube]"}}, "measured": ["Measured on Hg (α (trigonal), R-3m): Sommerfeld coefficient 1.81 mJ/(K²·mol of atoms).", "Measured on Hg (α, R-3m): Sommerfeld coefficient 1.79 mJ/(K²·mol of atoms).", "Measured on Hg (solid, R-3m): band gap 0 eV (a metal, no gap).", "Measured on Hg (solid): band gap 0 eV (a metal, no gap).", "Measured on Hg (solid, R-3m): cohesive energy 0.69 eV per atom.", "Measured on Hg (solid, R-3m): cohesive energy 15.45 kcal/mol (heat of sublimation at 0 K).", "Measured on Hg (solid, R-3m): cohesive energy 0.65 eV per atom (0 K).", "Measured on Hg (solid, R-3m): density 14.193 g/cm³ (234.35 K).", "Measured on Hg (rhombic): density 14.2 g/cm³.", "Measured on Hg (rhombohedral A10, R-3m): density 14.193 g/cm³ (234 K).", "Measured on Hg (P21/c): volume 45.13 Å³/atom (diffraction)."], "notes_on_the_results": {"notes": ["DFT reaches this structure both by itself and after a learned potential has taken the relaxation's first steps. No distortion of lower symmetry was looked for, except any that an order of spins or orbitals brings, so the crystal may be unstable against one.", "The crystal's relaxation began in space group P-1 with 3 atoms in the primitive cell, and ended within 0.03 Å of the higher symmetry of space group Im-3m.", "The formation energy is relative to solid Hg.", "Another structure of this formula, one from the Materials Project in space group I4/mmm, lies 1 meV per atom above the crystal, which counts as a tie, and has nearly the same volume.", "No lower state came from starting with parallel spins."]}, "run_times": {"relaxation_and_ground_state": ["Our DFT code, r²SCAN single point, 9 runs: from 3 s (1 atom, 13×13×13 k-mesh, light settings) to 17 s (3 atoms, 432 k-points, spin-polarised, light settings) on 4 vCPUs (AMD EPYC), summing to 85 s.", "Our DFT code, r²SCAN relaxation, 4 runs (3 atoms): from 12 s (480 k-points, 11 steps) to 79 s (2,800 k-points, 15 steps) on 16 vCPUs (AMD EPYC), summing to 2.9 min.", "Our DFT code, r²SCAN relaxation, 5 runs: from 7 s (1 atom, 20×20×20 k-mesh, 5 steps) to 18 s (3 atoms, 192 k-points, 11 steps) on 4 vCPUs (AMD EPYC), summing to 65 s.", "Our DFT code, r²SCAN single point with band energies (1 atom, 12×12×12 k-mesh, bands at 256 k-points): 5 s on 4 vCPUs (AMD EPYC).", "Our DFT code, r²SCAN single point with density of states (1 atom, 18×18×18 k-mesh): 7 s on 4 vCPUs (AMD EPYC).", "Our DFT code, r²SCAN+SOC single point with density of states (1 atom, 18×18×18 k-mesh): 12 s on 4 vCPUs (AMD EPYC).", "Together these used 58 vCPU-minutes."]}}